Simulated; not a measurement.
{"formula": "ScFeB4", "space_group": "Pbam", "property": "surface energy and work function", "of": {"face": "(1 0 0)", "termination": "B (out of ScFeB), with B at 0.44 Å, ScFe (out of ScFeB) at 1.34 Å and B at 1.44 Å beneath it as cut"}, "method": {"name": "r²SCAN on a slab", "program": "dft", "known_error": "In our r²SCAN tests, work functions were 0.2 eV too low on average and up to 0.7 (37 faces of 16 crystals), and five elements' mean surface energies within 21% of measurement; compounds' are untested."}, "notes": ["The slab has no spin, so any moment that Fe would take up at the face is left out.", "The surface stress is rough: in our test on one face of a metal, it went from 0.8 to 1.9 N/m with the mesh and the thickness.", "The cut isn't flat, but goes round some atoms.", "The cut breaks 56.0 Sc–B (2.46 to 2.62 Å), 16.8 Sc–Fe (2.92 to 2.99 Å), 11.2 B–B (1.70 to 1.73 Å) and 5.6 Sc–Sc (3.63 Å) bonds per nm², for the two new faces together.", "The slab is bare and stoichiometric. A learned potential (PET-OMat) chose its cut and starting positions, from which r²SCAN relaxed it. A reconstruction may have been missed, and no other thickness was tried."], "values": {"surface_energy_J_per_m2": 3.47, "work_function_eV": 4.72, "tensile_surface_stress_averaged_over_directions_N_per_m": 1.1, "outer_atoms_move_out_from_slab_middle_A": {"B": -0.3}}, "structure": {"cell": {"a": 5.748, "b": 11.096, "c": 3.22}, "sites": [["Sc", "4g", 0.1286, 0.1499, 0], ["Fe", "4g", 0.1345, 0.4108, 0], ["B", "4h", 0.0226, 0.6932, 0.5], ["B", "4h", 0.1136, 0.5477, 0.5], ["B", "4h", 0.1356, 0.969, 0.5], ["B", "4h", 0.2118, 0.8148, 0.5]], "relaxed_in": "r²SCAN", "starting_structure": "a calculated one from the Materials Project", "slab": {"atoms": 48, "thickness_A": 11.5, "surface_cell": {"a": 3.22, "b": 11.1, "gamma": 90.0}}}, "ground_state": {"method": "r²SCAN", "program": "dft", "energy_above_hull_meV_per_atom": 0, "magnetic_order": "none"}, "run_times": {"this_property": ["The learned potential PET-OMat, first guess at the structure, which DFT may not use (24 atoms): 11 s on 4 vCPUs (AMD EPYC).", "The learned potential PET-OMat, screening and relaxations of candidate slabs, 4 runs: from 51 s (at most 112 atoms, 1 face) to 3.4 min (at most 112 atoms, 11 faces) on 16 vCPUs, summing to 7.9 min.", "r²SCAN relaxation in a fixed cell, 3 runs (cell with vacuum): from 24 s (24 atoms, 84 k-points, 5 steps) to 1.9 min (120 atoms, 20 k-points, 5 steps) on 16 vCPUs (AMD EPYC), summing to 3.2 min.", "r²SCAN single point, 6 runs: from 19 s (24 atoms, 1,020 k-points) to 2.2 min (120 atoms, 35 k-points, cell with vacuum) on 16 vCPUs (AMD EPYC), summing to 4.8 min.", "Together these used 4.3 vCPU-hours.", "These runs were for 3 cuts of its faces together."]}}